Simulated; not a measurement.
{"material": "amorphous W₆₄Ni₃₆", "nominal_atomic_percent": {"Ni": 36.0, "W": 64.0}, "how_its_cells_were_made": "The learned potential PET-MAD-S 1.6 cooled 6 melts of about 100 atoms (starting temperature 2500 to 2900 K) at 20 to 22 K/ps, with its pressure corrected to DFT's, to 45% of their starting temperature, and then to 300 K in a few ps. VASP, in r²SCAN at one k-point, without spin, then relaxed each glass's atoms and volume at 0 K. So fast a quench leaves more disorder than a real glass has, and the composition may really crystallise or unmix.", "cell": "Number 2 of 5. One cell's values scatter about the glass's.", "atoms_in_the_cell": {"Ni": 36, "W": 64}, "structure": {"method": "A learned potential's quench, relaxed in r²SCAN by VASP.", "cubic_cell_side_angstrom": 11.238, "positions_angstrom": {"Ni": [[9.0, 8.49, 7.0], [8.89, 0.95, 10.47], [4.43, 3.39, 0.35], [10.31, 2.41, 7.34], [11.03, 7.39, 4.96], [2.63, 2.19, 1.28], [7.39, 6.52, 2.09], [1.9, 8.58, 1.87], [10.87, 9.35, 8.26], [9.95, 3.71, 3.59], [5.76, 10.71, 6.9], [9.79, 4.81, 8.15], [4.72, 10.53, 9.37], [3.32, 5.0, 9.79], [4.27, 8.91, 7.59], [5.92, 4.82, 2.98], [7.87, 2.64, 4.07], [0.16, 0.17, 7.01], [4.92, 6.57, 7.65], [6.23, 3.33, 7.52], [6.19, 9.5, 4.27], [2.2, 4.74, 0.87], [4.15, 5.35, 4.74], [6.2, 5.43, 5.99], [7.45, 0.4, 1.17], [9.69, 10.75, 1.27], [8.29, 2.76, 8.68], [9.02, 6.29, 6.16], [7.86, 5.22, 4.25], [0.64, 6.69, 1.34], [5.45, 8.07, 1.38], [3.96, 8.97, 3.1], [6.17, 0.73, 4.58], [7.81, 10.18, 5.9], [0.01, 11.16, 3.14], [0.26, 7.93, 10.1]], "W": [[4.94, 5.71, 0.82], [0.1, 0.41, 9.44], [8.96, 11.0, 8.14], [6.61, 0.94, 8.86], [1.61, 9.05, 6.69], [2.35, 3.34, 5.33], [4.35, 2.29, 9.2], [8.19, 4.28, 1.79], [0.58, 9.81, 0.32], [0.38, 5.49, 10.17], [5.77, 4.66, 9.7], [2.5, 0.52, 10.42], [10.89, 4.64, 5.62], [9.15, 9.58, 10.41], [10.46, 2.92, 9.92], [3.04, 11.11, 7.66], [3.95, 10.47, 5.08], [9.27, 1.86, 2.01], [3.73, 9.58, 0.39], [6.55, 7.95, 6.32], [4.91, 0.89, 0.24], [6.48, 9.84, 11.03], [5.46, 10.79, 2.37], [9.58, 6.89, 0.59], [2.42, 11.08, 2.18], [0.29, 1.29, 0.77], [10.9, 4.13, 1.17], [1.75, 2.04, 7.71], [4.8, 7.75, 9.82], [1.84, 3.05, 10.25], [3.59, 3.93, 2.8], [8.44, 8.14, 4.42], [1.92, 6.16, 5.62], [8.47, 11.1, 3.64], [2.59, 7.08, 11.12], [0.0, 6.88, 7.44], [1.68, 0.55, 5.1], [6.11, 2.34, 2.33], [3.87, 4.38, 7.21], [10.16, 1.56, 4.97], [0.92, 2.4, 3.18], [9.32, 7.27, 9.14], [5.81, 7.13, 3.77], [3.86, 7.81, 5.46], [6.91, 9.1, 8.6], [2.49, 6.85, 8.27], [7.74, 1.38, 6.35], [10.45, 8.78, 2.69], [7.16, 7.16, 10.84], [6.98, 2.62, 11.02], [4.43, 1.66, 6.52], [8.57, 4.76, 10.45], [3.83, 1.5, 3.67], [3.26, 6.65, 2.65], [1.08, 4.42, 7.81], [8.32, 3.88, 6.31], [2.26, 9.28, 9.33], [1.09, 5.17, 3.27], [1.61, 9.05, 4.15], [7.34, 5.99, 8.18], [9.82, 6.18, 3.13], [10.41, 9.92, 5.34], [7.84, 8.98, 1.9], [5.52, 3.28, 4.94]]}}, "density": {"method": "The volume that VASP's r²SCAN gave after the learned potential's quench.", "known_error": "Against 31 measured amorphous metals it was 3% high on average, and its root-mean-square error in a change was 9%.", "g_per_cm3": 16.2}, "resistivity": {"method": "Calculated by the Kubo–Greenwood formula, in r²SCAN without spin, by our plane-wave PAW DFT code, at 500 eV on a shifted 3×3×3 mesh. The formula's delta function is broadened to a half-width of 0.1 eV at 1/e of its height. The conductivity is averaged over the axes. The structure is VASP's relaxed one, with no thermal motion, so the temperature enters only by the Fermi function. Spin–orbit coupling, localisation beyond the cell, and a real sample's impurities, voids and surfaces are left out.", "known_error": "It narrowly missed our bar on 93 measured amorphous metals with under 40% of Mn, Fe and Co. It was about 10% low on average, and the root-mean-square error of the logarithm was 26% (32% among films), against 53% for one constant. By a split made afterwards, the 71 that are based on transition metals give 21% against 28%, with 83% of clearly different pairs in the right order, where our bar is 85%. All ten that measure over 300 µΩ cm came out at 0.4 to 0.7 of that. Only one of the 93 held nitrogen, and none was a boride or phosphide of an early transition metal.", "cautions": ["Some of these results are doubtful; see the notes after them."], "at_300_k_microohm_cm": 137.0, "at_other_broadenings_microohm_cm": {"0.05 eV": 136.0, "0.2 eV": 134.0, "0.4 eV": 129.0}, "notes_on_the_results": {"cautions": ["In this cell, Bragg reflections are stronger than in most of our glasses, and such partial order can lower the resistivity.", "Among the checked alloys that were calculated at 100 to 200 µΩ cm, one constant did as well as this method (22%), so a small difference from another such alloy may not be real."]}}, "density_of_states": {"method": "Our sums over the same levels, in r²SCAN without spin, by our plane-wave PAW DFT code, each broadened by exp(−x²/s²) with s = 0.15 eV, and counting both spins.", "known_error": "It wasn't checked against measurements. A measured Sommerfeld coefficient is larger than the bare one, by the electrons' coupling to vibrations and spins.", "at_the_fermi_level_per_ev_and_atom": 0.81}, "run_times": ["r²SCAN ground state and Kubo–Greenwood sums in our DFT code (100 atoms): 281 s on 16 vCPUs (AMD EPYC)."]}